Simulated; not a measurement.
{"material": "amorphous Ge₁₅Se₇₅Te₁₀", "nominal_atomic_percent": {"Ge": 15.0, "Se": 75.0, "Te": 10.0}, "how_its_cells_were_made": "A learned potential (a NEP) cooled 6 melts of about 100 atoms (starting temperature 1200 K) at 0.7 K/ps, under 0.3 GPa, and another, PET-MAD, annealed them. VASP, in r²SCAN+rVV10 without spin, then relaxed each glass's atoms and volume at 0 K. The melts were cooled under a load, which was chosen to bring six trial glasses near their measured densities. So fast a quench leaves more disorder than a real glass has, and the composition may really crystallise or unmix.", "cell": "Number 6 of 6. One cell's values scatter about the glass's.", "atoms_in_the_cell": {"Ge": 15, "Se": 75, "Te": 10}, "structure": {"method": "A learned potential's quench, last relaxed in r²SCAN+rVV10 by our DFT code.", "cubic_cell_side_angstrom": 14.659, "positions_angstrom": {"Ge": [[5.13, 13.88, 1.74], [10.8, 0.0, 13.44], [13.53, 12.46, 13.11], [7.61, 13.48, 13.6], [12.59, 6.74, 0.78], [1.24, 14.23, 12.43], [4.27, 7.57, 0.15], [9.17, 6.08, 1.55], [2.69, 14.06, 7.46], [12.6, 0.69, 4.97], [13.67, 8.42, 3.66], [7.47, 11.52, 2.9], [12.15, 8.8, 8.73], [10.64, 12.45, 3.8], [9.35, 3.86, 4.27]], "Se": [[9.06, 12.48, 5.6], [8.1, 14.35, 11.44], [2.68, 10.79, 5.99], [7.18, 4.05, 11.93], [2.78, 8.8, 12.02], [1.66, 3.53, 10.36], [10.91, 2.28, 12.71], [3.59, 5.35, 12.06], [5.92, 2.21, 11.31], [11.2, 3.99, 5.8], [6.28, 7.69, 13.5], [14.59, 14.25, 4.21], [10.1, 2.18, 8.93], [12.69, 4.76, 14.13], [10.28, 14.66, 8.02], [6.2, 2.8, 5.43], [7.72, 10.61, 5.11], [9.68, 11.23, 2.02], [11.79, 2.37, 10.55], [5.32, 13.93, 14.01], [9.01, 0.11, 0.36], [12.03, 10.63, 13.23], [6.1, 12.81, 7.0], [5.82, 7.67, 10.02], [12.56, 6.38, 3.12], [4.94, 14.38, 8.32], [1.24, 2.93, 14.6], [10.99, 10.79, 8.15], [13.76, 9.92, 1.81], [1.3, 5.76, 3.3], [9.22, 5.46, 9.17], [1.11, 7.78, 4.58], [3.17, 13.05, 5.33], [4.71, 7.63, 2.5], [8.21, 1.8, 4.67], [13.8, 14.0, 11.28], [0.55, 1.86, 9.21], [10.85, 0.16, 3.45], [5.8, 10.69, 1.37], [3.15, 0.04, 11.16], [10.39, 7.44, 0.03], [1.28, 0.58, 14.59], [7.04, 13.84, 3.09], [12.07, 7.02, 7.09], [12.97, 3.02, 4.59], [0.95, 5.77, 7.69], [12.88, 11.71, 4.23], [3.96, 11.85, 2.31], [11.2, 7.82, 10.64], [0.88, 1.52, 3.26], [7.78, 3.53, 14.17], [2.99, 9.51, 14.25], [13.81, 3.38, 0.99], [6.97, 5.15, 8.59], [4.4, 6.94, 6.33], [10.22, 3.98, 2.05], [14.5, 8.14, 0.43], [10.24, 13.38, 11.5], [3.27, 5.36, 7.62], [3.0, 5.61, 14.32], [1.69, 1.55, 7.16], [8.35, 11.18, 13.77], [12.46, 13.7, 0.17], [9.77, 6.63, 7.1], [8.18, 10.18, 11.66], [12.47, 14.52, 7.21], [4.38, 1.47, 1.99], [6.99, 5.37, 0.76], [1.27, 12.66, 8.71], [2.89, 10.93, 8.31], [7.59, 5.48, 4.55], [14.45, 9.36, 8.74], [8.79, 7.27, 3.56], [12.4, 9.62, 5.29], [1.17, 12.12, 13.59]], "Te": [[3.8, 5.38, 3.32], [6.26, 2.73, 7.99], [7.16, 11.73, 9.21], [5.44, 9.52, 11.81], [8.64, 9.67, 8.19], [5.3, 8.93, 7.85], [0.65, 7.21, 9.77], [3.26, 1.79, 4.24], [3.4, 2.63, 12.14], [13.0, 8.47, 12.32]]}}, "density": {"method": "The volume that VASP's r²SCAN+rVV10 gave after the learned potential's quench.", "known_error": "It was about 4% under the measured density in 32 chalcogenide glasses and films.", "g_per_cm3": 4.37}, "thermal_conductivity": {"method": "Calculated by the harmonic theory of Allen and Feldman, in r²SCAN+rVV10 without spin, by our plane-wave PAW DFT code. That relaxed the cell's atoms again at its volume, to 0.003 eV/Å, and found its force constants by perturbation theory, at 300 eV and Γ. They were interpolated to 4×4×4 wavevectors, with the long-ranged forces of the Born charges. A mode's diffusivity sums its couplings to the others by the heat flux, and we gave that sum's delta function a Gaussian's standard deviation of 0.36 meV, which is four spacings of the lower half of the modes. The modes have Bose–Einstein statistics, and the structure is frozen at every temperature. Anharmonicity, the long free paths of sound waves, any electrons' heat and a film's interfaces are left out.", "known_error": "It usually reads low, and it failed its check on changes. For about 35 chalcogenide glasses and films at room temperature, it gave a median of about 0.75 of the measured value, and 0.6 to 1.15 for eight in ten. Most bulk selenides read about 0.7, as did Ge₂Sb₂Te₅, the best-measured film, while one laboratory's films and two Te-rich glasses mostly read high. It followed the changes among bulk Ge–Ga–Se glasses, but among like tellurides it did worse than assuming none. Other temperatures are unchecked, and many such glasses soften or crystallise below 600 K.", "at_300_k_w_per_m_k": 0.124, "along_x_y_and_z_at_300_k_w_per_m_k": [0.128, 0.115, 0.13], "by_temperature_w_per_m_k": {"100 K": 0.115, "150 K": 0.12, "200 K": 0.123, "250 K": 0.124, "300 K": 0.124, "400 K": 0.125, "500 K": 0.125, "600 K": 0.126}}, "dielectric_response": {"method": "Perturbation theory in r²SCAN+rVV10 by our DFT code, on one shifted k-point, with the ions' part from the harmonic modes at Γ. One soft mode can dominate that part in a cell.", "known_error": "These weren't checked against measurements, and defect levels in a quenched cell's gap can inflate them. In 99 chalcogenide cells the electronic constant was a median 6% above that of a method in VASP, and the static one 9%. In this cell, the program warned that the k-points may be too few for this response.", "electronic_dielectric_constant": 7.88, "static_dielectric_constant": 10.8, "mean_born_charges_e": {"Ge": 2.42, "Se": -0.63, "Te": 1.12}}, "run_times": ["r²SCAN+rVV10 relaxation, perturbation theory with a field and Allen–Feldman sums in our DFT code (100 atoms): 1,126 s on 16 vCPUs (AMD EPYC)."]}